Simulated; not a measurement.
{"formula": "GaS", "space_group": "P6_3/mmc", "property": "the elastic constants, and the bulk, shear and Young's moduli", "method": {"name": "small strains, starting from the crystal as relaxed in revTPSS", "program": "VASP 6.6.1", "run_in": "revTPSS", "as_run": ["VASP strained the relaxed crystal, in revTPSS."], "by_quantity": ["elastic constant C₁₁, elastic constant C₁₂, elastic constant C₁₃, elastic constant C₃₃, elastic constant C₄₄, elastic constant C₆₆: revTPSS; from a calculation that gave no moduli"], "in_general": "The cell is strained slightly along each independent direction, its atoms are relaxed, and the elastic constants are read from the stresses, in the ground state's own method and magnetic order. The moduli are Hill's means for a dense polycrystal at 0 K. They say how a perfect crystal gives at first, and nothing of when it yields or breaks. Our DFT code, VASP or ABINIT gives the forces and stresses, and our own scripts fit the constants to them. Outside our DFT code they also relax the atoms, and they correct VASP's stress for its cutoff."}, "notes": ["VASP strained the relaxed crystal, in revTPSS."], "caution": "Some of these results are doubtful; see the notes after them.", "values": {"bulk_modulus_in_GPa": null, "shear_modulus_in_GPa": null, "Young's_modulus_in_GPa": null}, "structure": {"cell": {"a": 3.586, "c": 19.18}, "sites": [["Ga", "4f", "1/3", "2/3", 0.1863], ["S", "4f", "1/3", "2/3", 0.6291]], "relaxed_in": "revTPSS", "starting_structure": "a measured one from the Crystallography Open Database"}, "notes_on_the_results": {"notes": ["Elastic constants in GPa (atoms relaxed under strains of about 1%, x along a and y in the plane of a and b): C₁₁ = 89.1, C₁₂ = 21.0, C₁₃ = 0.4, C₃₃ = 1.1, C₄₄ = 0.2.", "Hill's mean would give a bulk modulus of 12.9 GPa and a shear modulus of 9.0 GPa. Those may be far off, and don't count as results, since the strain ε₄ costs too little to tell whether the crystal is mechanically stable."], "on_the_method": {"caveats": ["Its layers, chains or molecules are all but unbound in this functional, so its volume probably depends on where the relaxation stopped."]}}, "run_times": {"this_calculation": ["The learned potential PET-OMat, finite-difference Hessian to precondition DFT's relaxation, 5 runs (8 atoms): 10 to 11 s each on 4 vCPUs (AMD EPYC), summing to 52 s.", "VASP, revTPSS relaxation in a fixed cell for the elastic constants, 5 runs (8 atoms, 128 k-points): from 76 s (2 steps) to 5.0 min (3 steps) on 16 vCPUs, summing to 15 min.", "Together these used 4.1 vCPU-hours."]}}